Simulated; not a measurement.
{"formula": "LiLa2VO6", "space_group": "P-1", "property": "lattice thermal conductivity", "of": {"temperature_K": 600}, "method": {"name": "the phonons' Boltzmann equation with three-phonon, four-phonon and isotope scattering, and wave-like tunnelling between branches, on forces from r²SCAN", "program": "The DFT code, phono3py 4.13 and FourPhonon 1.3, with our own scripts for the force constants", "known_error": "In our test of r²SCAN near 300 K on 7 crystals with such strongly damped phonons, it was typically a factor of 1.4 from the measured value, and mostly too low."}, "notes": ["The conductivity is a mean over directions, for the perfect lattice as it is at 0 K, whether or not that survives to this temperature.", "The force constants were fitted to the forces in 142 randomly displaced supercells, with Born charges found by perturbation theory with r²SCAN.", "The strongest bonds set the cubic forces' share, which says little of a loosely held atom.", "The carriers' medians are weighted by the heat that each mode carries, and that of the free path needn't be the product of the other two. These medians follow whichever modes still carry the heat, so more scattering can raise them.", "The carriers' speed along a direction is only its part that way, and the figures that name no direction are of the mean.", "Branches are counted from the lowest at each wavevector.", "The phonons' mesh has 405 wavevectors, and a listed mode's share of the heat is that of all its equivalent wavevectors together. The modes nearest Γ also stand for the longer waves that the mesh misses, so their shares, and those of the lowest frequencies, depend on the mesh.", "Tunnelling between branches is in the conductivity, and is left out of the shares of the heat and of the medians.", "An element's sites are numbered in the order in which the structure lists them.", "Wavevectors q are in the reciprocal axes of the conventional cell.", "The remaining notes are on the crystal's structure and ground state.", "In a chromate or an alkali metal's vanadate, the gap in r²SCAN can be too wide, as four were by 15 to 23% in our tests."], "caution": "Some of these results are doubtful; see the notes after them.", "values": {"conductivity_W_per_m_K": 2.3, "conductivity_by_axis_W_per_m_K": {"a": 2.8, "b": 2.7, "c": 1.5}, "principal_conductivities_W_per_m_K": [1.4, 2.6, 2.9], "isotopically_pure_conductivity_W_per_m_K": 2.3, "conductivity_in_100_nm_grains_W_per_m_K": 2.0, "conductivity_by_axis_within_one_100_nm_grain_W_per_m_K": {"a": 2.5, "b": 2.4, "c": 1.3}, "frequency_below_which_heat_is_carried_in_100_nm_grains_cm-1": {"50%": 73, "90%": 394}, "percent_of_heat_by_the_lowest_three_branches_in_100_nm_grains": 56, "lattice_thermal_diffusivity_mm2_per_s": 0.83, "isochoric_heat_capacity_MJ_per_m3_K": 2.74, "heat_carriers": {"median_free_path_nm": 7.5, "median_speed_km_per_s": 2.7, "median_lifetime_ps": 2.9, "percent_of_heat_capacity_that_carries_half_the_heat": 1.1}, "heat_carriers_along_the_best_direction": {"median_speed_km_per_s": 2.0, "median_lifetime_ps": 2.3, "percent_of_heat_capacity_that_carries_half_the_heat": 1.0}, "heat_carriers_along_the_worst_direction": {"median_speed_km_per_s": 2.0, "median_lifetime_ps": 4.7, "percent_of_heat_capacity_that_carries_half_the_heat": 0.23}, "frequency_below_which_heat_is_carried_cm-1": {"50%": 63, "90%": 372}, "percent_of_heat_by_frequency_cm-1": {"0 to 100": 67, "100 to 200": 12, "200 to 300": 4, "300 to 400": 8, "400 to 500": 2, "500 to 600": 1, "600 to 700": 0, "700 to 800": 1, "over 800": 4}, "percent_of_heat_by_branch": {"1": 16, "2": 27, "3": 19, "4": 4, "5": 2, "6": 2, "7 to 60": 31}, "modes_that_carry_the_most_heat": [{"branch": 3, "at": "q = (0, 1/9, 0)", "equivalent_wavevectors": 2, "frequency_cm-1": 38, "speed_km_per_s": 5.7, "lifetime_ps": 13, "percent_of_heat": 3.1}, {"branch": 3, "at": "q = (1/9, 0, 0)", "equivalent_wavevectors": 2, "frequency_cm-1": 39, "speed_km_per_s": 5.7, "lifetime_ps": 12, "percent_of_heat": 2.7}, {"branch": 3, "at": "q = (0, 0, 1/5)", "equivalent_wavevectors": 2, "frequency_cm-1": 48, "speed_km_per_s": 5.8, "lifetime_ps": 7.8, "percent_of_heat": 2.4}, {"branch": 2, "at": "q = (1/9, 0, −1/5)", "equivalent_wavevectors": 2, "frequency_cm-1": 31, "speed_km_per_s": 3.3, "lifetime_ps": 22, "percent_of_heat": 2.0}, {"branch": 2, "at": "q = (0, 1/9, −1/5)", "equivalent_wavevectors": 2, "frequency_cm-1": 32, "speed_km_per_s": 3.2, "lifetime_ps": 20, "percent_of_heat": 1.8}, {"branch": 2, "at": "q = (1/9, 0, 0)", "equivalent_wavevectors": 2, "frequency_cm-1": 19, "speed_km_per_s": 2.9, "lifetime_ps": 28, "percent_of_heat": 1.6}, {"branch": 3, "at": "q = (1/9, −1/9, 0)", "equivalent_wavevectors": 2, "frequency_cm-1": 46, "speed_km_per_s": 4.8, "lifetime_ps": 8.7, "percent_of_heat": 1.4}, {"branch": 2, "at": "q = (1/9, −1/9, 0)", "equivalent_wavevectors": 2, "frequency_cm-1": 31, "speed_km_per_s": 3.4, "lifetime_ps": 15, "percent_of_heat": 1.2}], "heat_capacity_weighted_anharmonic_linewidth_percent_of_frequency": 4.7, "cubic_forces_at_classical_thermal_displacements_percent_of_harmonic": 22, "four_phonon_percent_of_heat_carrying_phonons_scattering": 11, "tunnelling_percent_of_conductivity": 27}, "structure": {"cell": {"a": 5.822, "b": 5.81, "c": 8.52, "alpha": 98.07, "beta": 100.77, "gamma": 92.75}, "sites": [["Li", "2i", 0.1648, 0.1644, 0.5003], ["La", "2i", 0.2098, 0.475, 0.8511], ["La", "2i", 0.2951, 0.0393, 0.1498], ["V", "2i", 0.2903, 0.6787, 0.4394], ["O", "2i", 0.0045, 0.7497, 0.9978], ["O", "2i", 0.0746, 0.8569, 0.3668], ["O", "2i", 0.1721, 0.4017, 0.3591], ["O", "2i", 0.3435, 0.7261, 0.6441], ["O", "2i", 0.4737, 0.2405, 0.6387], ["O", "2i", 0.4934, 0.248, 0.9929]], "relaxed_in": "r²SCAN", "starting_structure": "a measured one from the Crystallography Open Database"}, "ground_state": {"method": "r²SCAN", "program": "dft", "energy_above_hull_meV_per_atom": 0, "magnetic_order": "none"}, "notes_on_the_results": {"notes": ["The direction of the lowest principal value lies 6° from the normal to a and b.", "The conductivity would be 11% higher without four-phonon scattering, and 1% lower in the relaxation-time approximation.", "Our own correction for the longest sound waves, which phono3py's mesh samples poorly, gives 9% of the conductivity.", "The grains' walls are taken to scatter every phonon. The conductivity in grains includes 0.61 W/(m K) of tunnelling, which was calculated again with the walls' scattering added to the modes' widths. The values by axis within one grain include tunnelling.", "Tunnelling isn't calculated again for the mean values without four-phonon scattering and with one isotope of each element, but is held at 0.61 W/(m K).", "By the fitted force constants, the lowest optical mode at Γ is 68 cm⁻¹, with 38% of its kinetic energy on O (11% on O5), 31% on V and 26% on La (13% on La2 and 12% on La1); and the lowest mode of the waves that double the cell, at q = (0, 0, 1/2), is 38 cm⁻¹, with 89% of its kinetic energy on La (45% on La2 and 44% on La1) and 11% on O. Under 40 cm⁻¹ the fit can be off by tens of cm⁻¹, and can hide a weak instability. A mode can be low because its atoms are heavy, so these shares needn't show which atom is held most loosely.", "At 600 K its phonons are strongly damped. Heat then also shifts their frequencies, which is left out, and can change the value by a third or more.", "A separate calculation of its harmonic spectrum, by frozen waves, found no imaginary mode at its own wavevectors."]}, "run_times": {"this_property": ["Drawing of randomly displaced supercells: 3 s on 4 vCPUs (AMD EPYC).", "r²SCAN single point, 128 runs: from 6 s (60 atoms, 6 k-points) to 48 s (100 atoms, 6 k-points) on 16 vCPUs, summing to 33 min.", "r²SCAN single point, 18 runs (60 atoms, 4 k-points): 17 to 23 s each on 4 vCPUs (AMD EPYC), summing to 6.1 min.", "r²SCAN DFPT permittivity and Born charges with their ground state (20 atoms, 36 k-points, further k-points of its own for the field's response): 18 s on 16 vCPUs (AMD EPYC).", "phono3py and FourPhonon, phonon Boltzmann transport with three-phonon scattering and randomly sampled four-phonon processes, after a fit of force constants to given forces (20 atoms, 405 three-phonon q-points): 17 min on 16 vCPUs (Intel Xeon).", "Together these used 14 vCPU-hours."]}}